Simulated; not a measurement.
{"formula": "HfZrCo2H6", "space_group": "Amm2", "property": "electric field gradients and quadrupole couplings", "method": {"name": "r²SCAN", "program": "dft", "known_error": "In our tests on 74 crystals, none a known magnet or with a U, 83 quadrupole couplings lay typically 10% from the measured ones, but small ones can be far off, and in four salts with nearly degenerate d orbitals Fe's Mössbauer splittings were mostly 1.6 to 3 times too large."}, "notes": ["The gradients are for atoms at rest. Vzz is the tensor's principal value of largest size. A coupling is the size of eQVzz/h, for the isotope's tabulated quadrupole moment Q (Stone, IAEA, INDC(NDS)-0833, 2021). A site's number counts its element's sites in the structure's order.", "Spin–orbit coupling is left out, which can move the gradients at and beside Hf. In our tests it moved some heavy elements' by next to nothing, and Bi's in Bi₂Se₃ by over half.", "The gradients are those of the magnetic state, whose order, uneven filling of the orbitals or slight distortion can give a site a gradient or an asymmetry that the structure's symmetry forbids. Where it makes a site's atoms differ, the largest is given. An NQR line leaves out the hyperfine field of that order, which would split it.", "Our tests had no ²H.", "The remaining notes are on the crystal's structure and ground state.", "r²SCAN can give a metal moments that are too large, or that the real one lacks, and can choose the wrong order."], "structure": {"cell": {"a": 4.332, "b": 3.458, "c": 10.465}, "sites": [["Hf", "2a", 0, 0, 0], ["Zr", "2b", 0.5, 0, 0.2647], ["Co", "2a", 0, 0, 0.7068], ["Co", "2b", 0.5, 0, 0.5565], ["H", "2a", 0, 0, 0.2053], ["H", "2b", 0.5, 0, 0.0553], ["H", "4c", 0.2457, 0, 0.443], ["H", "4c", 0.2481, 0, 0.8232]], "relaxed_in": "r²SCAN", "starting_structure": "a calculated one, made by putting other elements into a structure from the Materials Project or the Crystallography Open Database and relaxing it with the learned potential PET-OMat"}, "values": {"sites": {"Hf": {"Vzz_1e21_V_per_m2": -7.12, "asymmetry": 0.72, "isotope": "177Hf", "quadrupole_coupling_size_MHz": 580, "highest_NQR_line_MHz": 117}, "Zr": {"Vzz_1e21_V_per_m2": -3.67, "asymmetry": 0.44, "isotope": "91Zr", "quadrupole_coupling_size_MHz": 15.6, "highest_NQR_line_MHz": 4.52}, "Co1": {"Vzz_1e21_V_per_m2": 6.46, "asymmetry": 0.21, "Vzz_axis": "along b (towards a neighbouring H)", "isotope": "59Co", "quadrupole_coupling_size_MHz": 65.6, "highest_NQR_line_MHz": 14.0}, "Co2": {"Vzz_1e21_V_per_m2": 6.32, "asymmetry": 0.29, "Vzz_axis": "along b (towards a neighbouring H)", "isotope": "59Co", "quadrupole_coupling_size_MHz": 64.1, "highest_NQR_line_MHz": 13.6}, "H1": {"Vzz_1e21_V_per_m2": 0.54, "asymmetry": 0.1, "isotope": "2H", "quadrupole_coupling_size_MHz": 0.037, "highest_NQR_line_MHz": 0.029}, "H2": {"Vzz_1e21_V_per_m2": 0.55, "asymmetry": 0.2, "isotope": "2H", "quadrupole_coupling_size_MHz": 0.038, "highest_NQR_line_MHz": 0.031}, "H3": {"Vzz_1e21_V_per_m2": 0.32, "asymmetry": 0.06, "isotope": "2H", "quadrupole_coupling_size_MHz": 0.022, "highest_NQR_line_MHz": 0.017}, "H4": {"Vzz_1e21_V_per_m2": 0.32, "asymmetry": 0.25, "isotope": "2H", "quadrupole_coupling_size_MHz": 0.022, "highest_NQR_line_MHz": 0.018}}}, "ground_state": {"method": "r²SCAN", "program": "dft", "energy_above_hull_meV_per_atom": 0, "magnetic_order": "antiferromagnetic"}, "notes_on_the_results": {"notes": ["By Löwdin's projections, Co1's d orbitals hold 7.88 electrons, and dxy + dx²−y² − (dxz + dyz)/2 − dz² is +0.08, with z along the axis of Vzz; Co2's d orbitals hold 7.89 electrons, and dxy + dx²−y² − (dxz + dyz)/2 − dz² is +0.07, with z along the axis of Vzz. These counts move charge from anions to cations, so they compare only between sites with like neighbours, and to about 0.03 electron. A positive imbalance makes Vzz more positive, but uneven p orbitals, which aren't counted, often outweigh it.", "At Hf, Zr, H1, H2, H3 and H4, a coarser mesh of k-points may change the gradient by up to a quarter, or by 0.04 × 10²¹ V/m² where it is small."]}, "run_times": {"this_property": ["r²SCAN single point with electric field gradients, 2 runs (20 atoms, spin-polarised): 32 s (560 k-points) and 55 s (1,188 k-points) on 16 vCPUs (AMD EPYC).", "r²SCAN single point (20 atoms, 576 k-points, spin-polarised): 51 s on 16 vCPUs (AMD EPYC).", "Together these used 37 vCPU-minutes."]}}